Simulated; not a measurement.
{"formula": "YPdAgAu", "space_group": "F-43m", "property": "Bader charges", "method": {"name": "r²SCAN, with Bader's analysis of the density", "program": "our DFT code", "known_error": "In our tests on over 100 crystals, our DFT code's and VASP's mean charges of an element differed by 0.01 e in the median, and by about 0.3 e at most, in perchlorates, where our DFT code's match a calculation with all the electrons."}, "notes": ["A Bader charge is not an oxidation state: in a salt it's usually smaller, and in an alloy it also counts how the atoms share the space.", "Our own script averages the atoms' charges, and gives any maximum of the density on a bond between two like atoms of a non-metal or metalloid to those atoms.", "Electrons between the atoms, as in an electride, count as an atom's unless the density has a maximum there.", "The values leave out spin–orbit coupling."], "structure": {"cell": {"a": 6.766}, "sites": [["Y", "4a", 0, 0, 0], ["Pd", "4c", 0.25, 0.25, 0.25], ["Ag", "4b", 0.5, 0.5, 0.5], ["Au", "4d", 0.75, 0.75, 0.75]], "relaxed_in": "r²SCAN", "starting_structure": "a calculated one from the Alexandria database"}, "values": {"mean_charges_e": {"Y": 1.81, "Pd": -0.74, "Ag": -0.12, "Au": -0.95}, "mean_basin_volumes_Å3": {"Y": 14.1, "Pd": 21.1, "Ag": 18.6, "Au": 23.7}}, "ground_state": {"method": "r²SCAN", "program": "our DFT code", "energy_above_hull_meV_per_atom": 84, "magnetic_order": "none"}, "run_times": {"this_property": ["Our DFT code, r²SCAN single point with Bader charges (4 atoms, 14×14×14 k-mesh): 11 s on 4 vCPUs (AMD EPYC)."]}}